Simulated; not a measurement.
{"material": "AlN with B on 4.17% of the cation sites, as a (0001) film at -1% biaxial strain", "series": ["AlN with 2 B on cation sites, in a cell of 48 formula units, as a film: the strain changes", "AlN with n B on cation sites, in a cell of 48 formula units, as a film at -1% strain: the number n changes"], "method": "Plane-wave PAW DFT in our DFT code, with static nuclei, in a neutral periodic cell of 48 formula units, Al46B2N48. Structures were searched with the learned potential PET-MAD, which also proposed the steps, and relaxed on r²SCAN+rVV10's forces at the k-point (¼, ¼, ¼). Values in r²SCAN, PBEsol and LDA are each relaxed again in that functional, on its own lattice, and HSE06's are single points on the r²SCAN+rVV10 structures. Energies, gaps and charges are taken on four k-points that include Γ, after a search for lower electronic states, which also tries spin in the main method, and in the others if the gap is narrow. A gap is between the last filled and the first empty level there, a defect's included. The smooth cutoff is centred at 570 eV, or 510 eV in HSE06. The film is a bulk cell with no surfaces, whose plane is held at this strain from the same composition's stress-free wurtzite phase (positive is tensile). Its height is free. The cations are in one fixed quasi-random arrangement. Coordinations are Hoppe's effective ones, with their weighted bond lengths. The layered structure is the wurtzite's own cell, relaxed with each column's mean buckling held at zero, so it needn't be a minimum. Two cells' levels are lined up by the mean electrostatic potential at their N atoms. There is no vibrational, surface or interface energy.", "known_errors": ["The checks against measurements give mean differences, for r²SCAN+rVV10 unless another method is named. Our marks were set beforehand. A value's is in brackets, and changes between compositions or stresses have to be within 50% of their size, with 80% going the right way.", "The lattice constant a, against AlScN and GaScN films: 0.8% off on 13 values (mark 1%); the changes are 31% off; 9 of 9 go the right way. This met our marks.", "The ratio c/a, against AlScN, AlBN, GaScN and ZnMgO films: 0.9% off on 20 values (mark 1.5%); the changes are 33% off; 12 of 12 go the right way. This met our marks.", "The HSE06 gap, against AlScN, AlBN, AlYN and ZnMgO films: 12% off on 13 values (mark 10%); the changes are 39% off; 7 of 8 go the right way. This missed our marks.", "The dopant's share past which rock salt is lower than wurtzite, against where it first appears in films: 33% off on 4 values (mark 25%). This missed our marks. It's 49% against 35 to 40% in AlScN, 37% against 58% in ZnMgO, and 19% against 30% in AlCrN.", "Other dopants weren't checked, nor the effects of vacancies or strain.", "VASP's r²SCAN+rVV10 differs by 1% on 7 energies (of 339 meV per formula unit on average).", "In undoped crystals, on 33 energies (of 350 meV per formula unit on average), the differences from the RPA are 3% for r²SCAN+rVV10, 5% for r²SCAN, 9% for PBEsol, 6% for LDA and 4% for HSE06.", "A doped cell's stress-free phases are searched twice, the second time harder. So a lower form may remain.", "Another quasi-random arrangement of the dopants changed 36 energies between phases by 5% on average, and 27 meV per formula unit at most."], "energy_over_the_wurtzite_phase_meV_per_formula_unit": {"layered hexagonal (held flat)": {"r²SCAN+rVV10": 498.9, "r²SCAN": 499.2, "PBEsol": 465.2, "LDA": 479.1, "HSE06": 493.5, "methods_agree_on_the_sign": "yes"}}, "lowest_of_these": {"r²SCAN+rVV10": "wurtzite", "r²SCAN": "wurtzite", "PBEsol": "wurtzite", "LDA": "wurtzite", "HSE06": "wurtzite"}, "changes": {"from": "AlN with B on 4.17% of the cation sites, as a (0001) film at 0% biaxial strain", "the layered hexagonal (held flat) phase's energy over the wurtzite phase's, in meV per formula unit": {"r²SCAN+rVV10": 72.6, "r²SCAN": 70.4, "PBEsol": 71.4, "LDA": 75.2, "HSE06": 71.4, "methods_agree_on_the_sign": "yes"}, "the wurtzite phase's gap, in eV": {"r²SCAN+rVV10": 0.2, "r²SCAN": 0.2, "PBEsol": 0.2, "LDA": 0.2, "HSE06": 0.21, "methods_agree_on_the_sign": "yes"}, "the wurtzite phase's last filled and first empty levels, in eV": {"HSE06": [-0.12, 0.08]}}, "phases": {"wurtzite": {"search": "PET-MAD relaxed 17 starts, of which 17 kept this phase, and r²SCAN+rVV10 refined 1.", "r²SCAN+rVV10": {"a_A": 3.052, "c_A": 4.967, "c_over_a": 1.628, "mean_u": 0.3788, "least_and_most_buckling_of_a_column_A": [0.58, 0.72], "volume_per_cation_site_A3": 20.03, "by_element": {"Al": {"coordination": 4.0, "bond_A": 1.876, "bader_charge_e": 2.5}, "B": {"coordination": 4.0, "bond_A": 1.657, "bader_charge_e": 2.2}, "N": {"coordination": 3.9, "bond_A": 1.86, "bader_charge_e": -2.49}}, "mean_stress_in_the_plane_GPa": -5.2}, "r²SCAN": {"a_A": 3.055, "c_A": 4.973}, "PBEsol": {"a_A": 3.06, "c_A": 4.978}, "LDA": {"a_A": 3.036, "c_A": 4.94}, "gap_eV": {"r²SCAN+rVV10": 5.12, "r²SCAN": 5.13, "PBEsol": 4.34, "LDA": 4.64, "HSE06": 5.87}}, "layered hexagonal (held flat)": {"r²SCAN+rVV10": {"a_A": 3.052, "c_A": 4.556, "c_over_a": 1.493, "mean_u": 0.5, "least_and_most_buckling_of_a_column_A": [0.0, 0.0], "volume_per_cation_site_A3": 18.37, "by_element": {"Al": {"coordination": 3.3, "bond_A": 1.795, "bader_charge_e": 2.52}, "B": {"coordination": 3.0, "bond_A": 1.479, "bader_charge_e": 2.32}, "N": {"coordination": 3.2, "bond_A": 1.763, "bader_charge_e": -2.52}}, "mean_stress_in_the_plane_GPa": -38.0}, "r²SCAN": {"a_A": 3.055, "c_A": 4.584}, "PBEsol": {"a_A": 3.06, "c_A": 4.552}, "LDA": {"a_A": 3.036, "c_A": 4.494}, "gap_eV": {"r²SCAN+rVV10": 4.23, "r²SCAN": 4.24, "PBEsol": 3.52, "LDA": 3.77, "HSE06": 4.93}, "last_filled_and_first_empty_levels'_shifts_from_the_wurtzite_phase_eV": {"HSE06": [1.35, 0.41]}}}, "r²SCAN+rVV10_structure_of_the_wurtzite_phase": {"cell_A": [[9.155, 0.0, 0.0], [0.0, 10.571, 0.0], [0.0, 0.0, 9.933]], "fractional_positions": {"Al": "0.0004 0.9986 0.0001; 0.1680 0.2482 0.0002; 0.9980 0.1661 0.2498; 0.1674 0.4147 0.2505; 0.0034 0.0007 0.5001; 0.1682 0.2438 0.5004; 0.9993 0.1665 0.7510; 0.1667 0.4157 0.7504; 0.0004 0.5003 0.0005; 0.1671 0.7517 0.9998; 0.9969 0.6665 0.2504; 0.1707 0.9183 0.2544; 0.0023 0.5005 0.5004; 0.1712 0.7537 0.5006; 0.9994 0.6676 0.7500; 0.1687 0.9180 0.7438; 0.3342 0.9990 0.9983; 0.4994 0.2499 0.0000; 0.3353 0.1616 0.2537; 0.5008 0.4210 0.2507; 0.4985 0.2451 0.5006; 0.3338 0.1642 0.7444; 0.5013 0.4171 0.7499; 0.3334 0.5000 0.0001; 0.5036 0.7495 0.0035; 0.3375 0.6656 0.2501; 0.5004 0.9150 0.2543; 0.3332 0.4988 0.5011; 0.4976 0.7528 0.4944; 0.3347 0.6670 0.7504; 0.4983 0.9163 0.7432; 0.6654 0.9993 0.9996; 0.8326 0.2514 0.0005; 0.6665 0.1677 0.2504; 0.8316 0.4229 0.2510; 0.6625 0.0013 0.5007; 0.8333 0.2515 0.5003; 0.6669 0.1667 0.7507; 0.8320 0.4184 0.7497; 0.6662 0.5045 0.0045; 0.8294 0.7478 0.0043; 0.8288 0.9127 0.2506; 0.6647 0.5026 0.4940; 0.8314 0.7492 0.4944; 0.6662 0.6670 0.7483; 0.8329 0.9153 0.7497", "B": "0.3339 0.0000 0.5017; 0.6657 0.6678 0.2526", "N": "0.9989 0.9962 0.1914; 0.1686 0.2466 0.1910; 0.9987 0.1665 0.4390; 0.1683 0.4125 0.4404; 0.9990 0.0000 0.6894; 0.1662 0.2490 0.6896; 0.9992 0.1663 0.9412; 0.1668 0.4157 0.9402; 0.0015 0.5000 0.1900; 0.1673 0.7514 0.1910; 0.0031 0.6692 0.4396; 0.1851 0.9262 0.4468; 0.0005 0.5004 0.6903; 0.1674 0.7497 0.6899; 0.9990 0.6680 0.9415; 0.1679 0.9178 0.9350; 0.3361 0.9969 0.1863; 0.4995 0.2521 0.1909; 0.3339 0.1469 0.4465; 0.4980 0.4134 0.4396; 0.3339 0.9997 0.6689; 0.5005 0.2502 0.6897; 0.3341 0.1649 0.9357; 0.5019 0.4175 0.9411; 0.3326 0.4998 0.1892; 0.5181 0.7426 0.1977; 0.3330 0.6651 0.4388; 0.4819 0.9261 0.4460; 0.3334 0.4998 0.6908; 0.5008 0.7490 0.6844; 0.3350 0.6677 0.9415; 0.4993 0.9153 0.9356; 0.6651 0.0002 0.1904; 0.8317 0.2541 0.1901; 0.6673 0.1671 0.4395; 0.8339 0.4190 0.4398; 0.6670 0.0002 0.6897; 0.8332 0.2511 0.6904; 0.6666 0.1664 0.9404; 0.8314 0.4187 0.9409; 0.6657 0.5198 0.1976; 0.8148 0.7403 0.1970; 0.6641 0.6694 0.4194; 0.8325 0.9175 0.4398; 0.6661 0.5017 0.6849; 0.8322 0.7492 0.6853; 0.6661 0.6671 0.9363; 0.8329 0.9146 0.9412"}}, "run_times": ["one phase's search with PET-MAD, and its r²SCAN+rVV10 relaxations in our DFT code (96 atoms): 122 s on 4 vCPUs (AMD EPYC).", "one phase's search with PET-MAD, and its r²SCAN+rVV10 relaxations in our DFT code (96 atoms): 98 s on 8 vCPUs (AMD EPYC).", "one phase's r²SCAN+rVV10 relaxations in our DFT code as a clamped film, with starts and steps from PET-MAD (96 atoms): 123 s on 4 vCPUs (AMD EPYC).", "one route's r²SCAN+rVV10 relaxations and elastic bands in our DFT code, with starts and steps from PET-MAD (96 atoms): 442 s on 8 vCPUs (AMD EPYC).", "r²SCAN+rVV10 single points in our DFT code, with a search for lower electronic states and Bader charges (96 atoms): 179 s on 16 vCPUs (AMD EPYC).", "the phases, bands and saddle relaxed again in r²SCAN, in our DFT code, with steps from PET-MAD (96 atoms): 406 s on 8 vCPUs (AMD EPYC).", "r²SCAN single points in our DFT code, with a search for lower electronic states (96 atoms): 40 s on 16 vCPUs (AMD EPYC).", "the phases, bands and saddle relaxed again in PBEsol, in our DFT code, with steps from PET-MAD (96 atoms): 331 s on 8 vCPUs (AMD EPYC).", "PBEsol single points in our DFT code, with a search for lower electronic states (96 atoms): 52 s on 16 vCPUs (Intel Xeon).", "the phases, bands and saddle relaxed again in LDA, in our DFT code, with steps from PET-MAD (96 atoms): 341 s on 8 vCPUs (AMD EPYC).", "LDA single points in our DFT code, with a search for lower electronic states (96 atoms): 26 s on 16 vCPUs (AMD EPYC).", "HSE06 single points in our DFT code, with a search for lower electronic states (96 atoms): 19 s on one H200."]}